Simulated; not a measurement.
{"formula": "BPSe4", "space_group": "I-4", "property": "Pockels effect", "method": {"name": "r²SCAN perturbation theory for χ⁽²⁾, the Raman tensors, the Born charges and the vibrations at Γ, in a clamped cell at 0 K and at low optical frequency", "program": "The DFT code, with our own scripts for combining those by Veithen, Gonze and Ghosez's formula", "known_error": "In our tests on ten bulk crystals with gaps over 1.5 eV in r²SCAN, a main entry was typically 16% from the measured one and 0.6 to 1.3 times it, but three or four times off against films of AlN and GaN, and other entries were rougher."}, "notes": ["r is in Voigt's notation, with x, y and z along a, b and c. Symmetry gives the entries that aren't listed, and all change sign in the inverted crystal.", "Each largest value is over all polarisations of the light and directions of the field. The field's sense, which isn't given, is the one that makes r positive, and its parts' signs follow that.", "A field E changes the refractive index n by −n³rE/2.", "The remaining notes are on the crystal's structure and ground state.", "The gap in r²SCAN is typically 20 to 30% too narrow, by our tests."], "structure": {"cell": {"a": 5.707, "c": 8.546}, "sites": [["B", "2a", 0, 0, 0], ["P", "2c", 0, 0.5, 0.25], ["Se", "8g", 0.2113, 0.234, 0.1181]], "relaxed_in": "r²SCAN", "starting_structure": "a calculated one from the Open Quantum Materials Database"}, "values": {"largest_r_pm_per_V": 5.38, "largest_n3r_pm_per_V": 100, "largest_n3r_over_the_permittivity_along_the_field_pm_per_V": 11.8, "of_the_largest_r": {"light_polarised": "at θ = 56° from z and φ = 29° from x", "field": "at θ = 53° from z and φ = 38° from x", "electrons_part_pm_per_V": 4.6, "ions_part_pm_per_V": 0.78, "clamped_permittivity_along_the_field": 8.49, "vibrations_that_give_most": [{"frequency_cm-1": 149, "part_pm_per_V": 0.57, "kinetic_energy": "88% on Se and 10% on P"}, {"frequency_cm-1": 167, "part_pm_per_V": 0.33, "kinetic_energy": "89% on Se"}, {"frequency_cm-1": 80, "part_pm_per_V": 0.21, "kinetic_energy": "98% on Se"}]}, "r_pm_per_V": {"r41": -4.23, "r63": -4.03, "r13": -2.55, "r51": -1.83}, "electrons_parts_pm_per_V": {"r41": -3.6, "r63": -3.58, "r13": -1.74, "r51": -1.75}, "ions_parts_pm_per_V": {"r41": -0.62, "r63": -0.45, "r13": -0.81, "r51": -0.08}, "refractive_indices_for_light_polarised": {"across c": 2.652, "along c": 2.643}}, "ground_state": {"method": "r²SCAN", "program": "dft", "energy_above_hull_meV_per_atom": 22, "magnetic_order": "none"}, "notes_on_the_results": {"notes": ["The electrons' response keeps r²SCAN's own gap, which is about 1.5 eV on its k-mesh, though a mesh can miss the band edges. The cell is clamped, as above its acoustic resonances, so the part that a piezoelectric strain adds is left out.", "The product n³r is largest for about the same light and field as r.", "The ratio of n³r to the clamped permittivity along the field is largest for about the same light and field as r."]}, "run_times": {"this_property": ["r²SCAN DFPT Raman tensors and χ⁽²⁾ with their ground state (6 atoms, 4×4×4 k-mesh, 7×7×7 k-mesh for the density and further k-points of its own for the field's response): 27 s on 16 vCPUs (AMD EPYC).", "r²SCAN DFPT Γ-point phonons, permittivity and Born charges with their ground state (6 atoms, 5×5×5 k-mesh, further k-points of its own for the field's response): 13 s on 16 vCPUs (AMD EPYC).", "Together these used 11 vCPU-minutes."]}}